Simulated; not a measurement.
{"step": "RhF6* → RhF5* + F*", "covered_by": "F*, 16 in the cell, or 10.1 a nm²", "face": "MnP-type RhSi(011)", "about": "Part of a network of reactions for the thermal atomic layer deposition of RhSi on itself. The slab was cut from the crystal at rev-vdW-DF2's lattice (a = 5.570, b = 3.107, c = 6.393 Å), and is 7.0 Å thick, with its lowest 50% of atoms held and Si outermost. In rev-vdW-DF2 it had the lowest surface energy of 38 endings of 9 low-index faces that aren't polar, each in its smallest cell, at chemical potentials midway between those of the film's equilibria with its two neighbouring solids. In rev-vdW-DF2's tests of this slab with Cl, CO and an adatom, a finer k-mesh than the energies' moved an energy of adsorption by up to 0.02 eV (1.2%), and more held layers by 0.05 eV (3.8%), where the percentages are of those energies' mean size. The film is taken to be this form of the crystal, though it may grow in another, or be amorphous.", "method": "Plane-wave PAW DFT in our DFT code. rev-vdW-DF2 made the structures and vibrations, from starts that learned potentials proposed, and r²SCAN+rVV10, optB88-vdW and RPBE are single points on those structures. optB88-vdW is close kin to rev-vdW-DF2, so their agreement shows little. RPBE has no dispersion, so it binds large fragments too weakly, to the slab and to each other. A star marks what is adsorbed. Energies are electronic, with no zero-point energy unless they say so. PET-MAD ran with D3 dispersion. The slab is Rh48Si48, with its lowest 48 atoms held, in a cell of 1.58 nm² by 25 Å, with a dipole correction. Its k-mesh is 2×2 shifted for structures and 2×2 shifted for energies, which are extrapolated from a Gaussian smearing of 0.2 eV. Each energy had a search for lower electronic states. rev-vdW-DF2's also tested for a magnet, and the other methods have spin only where it found one. In a bond or a structure the slab's atoms are marked (s) and the layer's (l), and z is from the slab's highest atom under the layer alone. Atoms count as bonded within 1.22 times the sum of their covalent radii plus 0.1 Å, and hollows of different stacking aren't told apart. Wavenumbers are with the slab held still, so by the reduced mass the stretch of a bond to one of its atoms is too low, by up to about half where that atom is much the lighter. The layer is held still too, so the stretch of a heavy atom's bond to one of its light atoms can be several times too low. The layer's copies are spectators, and whatever the equation names is added to them. Every structure has that same count, which stay whole on the slab but are arranged anew, and its energy is taken against the layer alone, as its own search arranged it, which needn't be the lowest way. What is added can squeeze the spectators into the rest of a small cell, which can cost more than on a wide face at this coverage. Only a metal atom that is added, bare or in a complex, may bond to spectators, and not if one of its ligands is their like. Any other bond to one counts as another species, and so as another step. Whether such a layer would form, or last at a process's temperature, isn't tested here. Each reactant and product is at its lowest found, in a cell of its own with the whole layer. But RhF6* was sought by landing the free molecule, so a lower form may lie behind a barrier. A path may pass through such a form, and the values still count from the given one.", "the_layer_alone_in_rev-vdW-DF2": {"copies_by_their_bonds": {"F to 1 Si": 13, "F to 1 Rh and 1 Si": 3}, "it_rebuilds_the_face": "It moves atoms of the slab by up to about 1.8 Å."}, "search": "The learned potential PET-MAD began 18 scans and 40 guesses with the bonds half made, tried tops in 112 further arrangements of the spectators, and refined the lowest. DFT tried 3 of its lowest paths, and a lower one may exist. Moves between sites, of the spectators too, are taken to be faster than the step.", "known_errors": ["Against 15 barriers of small molecules on Ru, Rh, Ir and NiAl, derived from measurements (three are those of functionals that match molecular beams, one of them RPBE), the mean absolute error was 0.41 eV (46% of the mean size) in rev-vdW-DF2, 0.50 (55%) in r²SCAN+rVV10, 0.35 (39%) in optB88-vdW and 0.16 (18%) in RPBE. On average rev-vdW-DF2 put the 7 from the gas 0.56 eV (77%) too low, the 5 splittings on the surface 0.29 eV (31%) too low and the 3 recombinations 0.28 eV (22%) too high. In rev-vdW-DF2, 29 differences between them of over 0.2 eV (0.87 on average) were 58% off, and 86% had the right sign. So rev-vdW-DF2 missed our pass mark (0.2 eV and 25%, with differences under 50% off and 85% right in sign). RPBE met it. Trends between faces are barely tested. No measured case had a halogen, a precursor or a large ligand, or was on Mo or a silicide.", "In all 26 whole reactions that were checked against tabulated enthalpies (of metal halides, carbonyls and RuO₄), all four methods put the way from the gaseous precursor to the film too far uphill, by a mean 1.6 to 1.9 eV a molecule (47% to 57% of the mean size). Their spread doesn't show this error, and how it's shared among the steps is unknown.", "That check is of clean faces. Among spectators only two values were checked, water's binding among O on Ru and CO's barrier to burning among O on Rh (with 0.44 of a layer, against the measured 0.5), and the mean absolute error was 0.18 eV (20% of the mean size) in rev-vdW-DF2, 0.33 (37%) in r²SCAN+rVV10, 0.18 (21%) in optB88-vdW and 0.27 (30%) in RPBE. These are too few for a pass.", "A lower arrangement may exist. A fragment that is no step's reactant has seldom had such a start.", "Of 161 random states and tops on covered faces, a search twice as long from another seed found one lower by over 0.1 eV for 29 (18%), by 1.12 eV at most, and only a higher one for 25. It found one for 1 of the 2 that had none.", "In 14 random cases with no spin in the narrower cells, VASP's r²SCAN+rVV10 gave the saddles' heights over their two ends within 0.008 eV of this program's on average (1.0% of their mean size), and 0.04 eV at worst."], "outcome": "The top is a saddle that was converged on DFT's forces, with a negative curvature along its mode. DFT relaxations from its two sides gave the structures before and after it. Those could stop at 0.05 eV/Å, so either may be a shelf and no true minimum.", "top_above_the_reactants_eV": {"covered": {"rev-vdW-DF2": 0.35, "r²SCAN+rVV10": 0.07, "optB88-vdW": 0.39, "RPBE": 0.32, "range": "0.32 eV, 113% of their mean size (0.32 eV without RPBE)"}, "clean": {"rev-vdW-DF2": 0.21, "r²SCAN+rVV10": 0.15, "optB88-vdW": 0.18, "RPBE": 0.24}}, "top_above_the_free_molecule_eV": {"covered": {"rev-vdW-DF2": -5.08, "r²SCAN+rVV10": -6.44, "optB88-vdW": -5.57, "RPBE": -3.54, "range": "2.90 eV, 56% of their mean size (1.36 eV without RPBE)", "signs": "agree"}, "clean": {"rev-vdW-DF2": -6.07, "r²SCAN+rVV10": -6.71, "optB88-vdW": -6.41, "RPBE": -5.2}}, "rise_of_the_top_from_the_clean_face_eV": {"rev-vdW-DF2": 0.98, "r²SCAN+rVV10": 0.27, "optB88-vdW": 0.84, "RPBE": 1.67, "range": "1.40 eV, 149% of their mean size (0.71 eV without RPBE)", "signs": "agree"}, "rates": {"about": "By transition-state theory, at kT/h over the highest in free energy of the top and the two sides, with no tunnelling, diffusion or count of equivalent paths. Where two fragments meet, a constant is per site, and is to be multiplied by both coverages. The adsorbate's atoms vibrate harmonically on a rigid slab, with imaginary modes and those under 50 cm⁻¹ raised to that, which understates the entropy of what is loosely bound. They leave out the layer's own vibrations and the entropy of its arrangements. The products apart have no energy here, so no rise to them is counted.", "°C": [200, 300, 400], "forward": {"rev-vdW-DF2_zero_point_change_to_the_top_eV": -0.03, "rev-vdW-DF2_prefactor_over_the_top_at_300_°C_per_s": "1.7e+13", "log10_rate_constant_per_s": {"rev-vdW-DF2": [9.8, 10.4, 10.9], "r²SCAN+rVV10": [12.8, 12.9, 13.0], "optB88-vdW": [9.4, 10.1, 10.6], "RPBE": [10.1, 10.7, 11.1], "range": [3.4, 2.8, 2.4], "range_without_RPBE": [3.4, 2.8, 2.4]}}, "from_the_gas": {"about": "Of an ideal gas that is trapped at every collision, and then either leaves or takes this step, on 15 sites a nm². It assumes a free way to where the path begins, which may be a ready hole in the layer, so the real chance may be orders of magnitude lower.", "collisions_per_site_and_s_at_10_Pa": [5500.0, 5000.0, 4600.0], "log10_chance_per_collision_if_the_way_in_is_free": {"rev-vdW-DF2": [0.0, 0.0, 0.0], "r²SCAN+rVV10": [0.0, 0.0, 0.0], "optB88-vdW": [0.0, 0.0, 0.0], "RPBE": [0.0, 0.0, 0.0], "range": [0.0, 0.0, 0.0], "range_without_RPBE": [0.0, 0.0, 0.0]}}}, "in_rev-vdW-DF2": {"apart": {"RhF6*": "F to 1 Si (×3); F to 1 Rh", "F*": "F to 1 Si"}, "along_the_path": {"before": {"eV_against_the_top_on_the_structures_mesh": -0.08, "parting_Rh1–F5_Å": 2.08, "bonded": "F to 1 Si (×3); F to 1 Rh"}, "top": {"eV_against_the_top_on_the_structures_mesh": 0.0, "parting_Rh1–F5_Å": 2.33, "bonded": "F to 1 Si (×3); F to 1 Rh"}, "after": {"eV_against_the_top_on_the_structures_mesh": -0.29, "parting_Rh1–F5_Å": 3.1, "bonded": "F to 1 Si (×3); F to 1 Rh"}}, "at_the_top": {"bonds_to_the_slab_Å": {"F2–Si(s)": [1.66], "F4–Si(s)": [1.65], "F5–Si(s)": [1.64], "F7–Rh(s)": [2.16]}, "own_bonds_Å": {"Rh1–F2": 2.36, "Rh1–F3": 1.87, "Rh1–F4": 2.22, "Rh1–F5": 2.33, "Rh1–F6": 1.88, "Rh1–F7": 2.07}, "bader_charge_e": -2.62, "bader_charges_e": {"Rh1": 1.49, "F2": -0.83, "F3": -0.49, "F4": -0.81, "F5": -0.82, "F6": -0.49, "F7": -0.66}, "work_function_eV": {"the_layer_alone": 6.81, "with_it": 7.12}, "moment_of_the_cell_μB": 1.74, "wavenumbers_cm-1": "39 50 80 99 114 124 142 176 178 195 208 219 260 281 316 383 531 550 578 579 612", "to_the_nearest_spectators_Å": ["F4–F(l) 2.45", "F5–F(l) 2.52", "F5–F(l) 2.57"], "structure_Å": "Rh1 0.00 0.00 1.45; F2 -0.40 -2.14 0.53; F3 -0.68 -0.81 2.99; F4 1.97 -1.02 1.37; F5 -1.90 1.33 1.24; F6 0.70 1.64 2.04; F7 0.69 0.69 -0.38; Si(s) -0.05 -2.53 -1.05; Si(s) 2.98 -1.03 0.07; Si(s) -2.23 2.31 -0.02; Rh(s) 0.10 -0.37 -2.15; F(l) 4.30 -1.55 0.79; F(l) -3.39 3.26 0.57; F(l) -0.97 3.37 -0.01"}}, "doubts": ["The barrier to getting through the layer from the gas has no estimate here, and may be what limits this step.", "Some of these results are doubtful; see the notes after them."], "notes_on_the_results": {"doubts": ["RhF6*, with the layer, moves an atom of the slab by about 1.83 Å, so it doesn't simply lie on the face as that was cut.", "On PET-MAD 33 of 112 starts of RhF6* broke up, so it may split where it reaches the slab, as most of those starts put it in a ready hole in the layer. Its state is only the lowest that stayed whole.", "On PET-MAD 75 of 112 starts of RhF6* on the clean face broke up, so it may split as it lands. Its state is only the lowest that stayed whole.", "F*, with the layer, moves an atom of the slab by about 2.3 Å, so it doesn't simply lie on the face as that was cut.", "On a rigid slab the saddle has no imaginary mode, so its lowest one is left out of the rates.", "The top has a force of 0.68 eV/Å in the run that gave its energy.", "The top, with the layer, moves an atom of the slab by about 1.88 Å, so it doesn't simply lie on the face as that was cut."]}, "run_times": ["a search for a fragment's layers with the learned potential PET-MAD (128 atoms): 7,575 s on 16 vCPUs (AMD EPYC).", "anneals by molecular dynamics, and relaxations with a learned potential, and not DFT (112 atoms): 118 s on one shared H100.", "relaxations with a learned potential, and not DFT (112 atoms): 3 s on one shared H100.", "rev-vdW-DF2 relaxation of a slab in our DFT code, 5 runs (112 atoms): 119 to 1,049 s each on 16 vCPUs (AMD EPYC, Intel Xeon).", "rev-vdW-DF2 single point on a slab in our DFT code, with a search for lower electronic states, 4 runs (112 to 119 atoms): 35 to 726 s each on 16 vCPUs (AMD EPYC, Intel Xeon).", "a search for a fragment's poses with the learned potential PET-MAD (103 atoms): 1,405 s on 16 vCPUs (AMD EPYC).", "a search for a step's saddles with the learned potential PET-MAD, 2 runs (103 to 119 atoms): 1,353 to 3,769 s each on 16 vCPUs (AMD EPYC, Intel Xeon).", "a search for a fragment's poses among spectators with the learned potential PET-MAD (119 atoms): 1,573 s on 16 vCPUs (Intel Xeon).", "rev-vdW-DF2 search for a saddle and its ends in our DFT code, with the learned potential PET-MAD choosing the steps (119 atoms): 10,594 s on 16 vCPUs (AMD EPYC).", "r²SCAN+rVV10 single point on a slab in our DFT code, with a search for lower electronic states, 2 runs (112 to 119 atoms): 165 to 1,056 s each on 16 vCPUs (AMD EPYC).", "optB88-vdW single point on a slab in our DFT code, with a search for lower electronic states, 2 runs (112 to 119 atoms): 143 to 779 s each on 16 vCPUs (Intel Xeon).", "RPBE single point on a slab in our DFT code, with a search for lower electronic states, 2 runs (112 to 119 atoms): 32 to 444 s each on 16 vCPUs (AMD EPYC, Intel Xeon).", "rev-vdW-DF2 force constants of an adsorbate by finite differences in our DFT code, 2 runs (119 atoms): 666 to 4,340 s each on 16 vCPUs (AMD EPYC, Intel Xeon)."]}